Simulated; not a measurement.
{"formula": "Sr4InP", "space_group": "P4/mmm", "property": "electric field gradients and quadrupole couplings", "method": {"name": "r²SCAN", "program": "dft", "known_error": "These runs use the DFT code's usual PAW data, as the ground state did."}, "notes": ["The gradients are for atoms at rest. Vzz is the tensor's principal value of largest size. A coupling is the size of eQVzz/h, for the isotope's tabulated quadrupole moment Q (Stone, IAEA, INDC(NDS)-0833, 2021).", "Spin–orbit coupling is left out, which can move the gradients at and beside In. In our tests it moved some heavy elements' by next to nothing, and Bi's in Bi₂Se₃ by over half.", "The gradients are those of the magnetic state, whose order, uneven filling of the orbitals or slight distortion can give a site a gradient or an asymmetry that the structure's symmetry forbids. Where it makes a site's atoms differ, the largest is given. An NQR line leaves out the hyperfine field of that order, which would split it."], "caution": "Some of these results are doubtful; see the notes after them.", "structure": {"cell": {"a": 5.483, "c": 7.632}, "sites": [["Sr", "4i", 0, 0.5, 0.2594], ["In", "1a", 0, 0, 0], ["P", "1d", 0.5, 0.5, 0.5]], "relaxed_in": "r²SCAN", "starting_structure": "a calculated one from the Open Quantum Materials Database"}, "values": {"sites": {"Sr": {"Vzz_1e21_V_per_m2": -2.13, "asymmetry": 0.01, "isotope": "87Sr", "quadrupole_coupling_size_MHz": 15.7, "highest_NQR_line_MHz": 2.62}, "In": {"Vzz_1e21_V_per_m2": 7.59, "asymmetry": 0.0, "Vzz_axis": "along c", "isotope": "115In", "quadrupole_coupling_size_MHz": 142, "highest_NQR_line_MHz": 23.6}, "P": {"Vzz_1e21_V_per_m2": -0.62, "asymmetry": 0.0}}}, "ground_state": {"method": "r²SCAN", "program": "dft", "energy_above_hull_meV_per_atom": 76, "magnetic_order": "ferrimagnetic"}, "notes_on_the_results": {"notes": ["By Löwdin's projections in the DFT code, In's p orbital along the axis of Vzz holds 0.91 electrons, and the two across it 1.00 each on average. These counts move charge from anions to cations, so they compare only between sites with like neighbours, and to about 0.03 electron. In our tests an imbalance of under 0.2 electron followed the gradient poorly.", "At Sr and P, a coarser mesh of k-points may change the gradient by up to a quarter, or by 0.04 × 10²¹ V/m² where it is small.", "The remaining notes are on the crystal's structure and ground state.", "DFT often gives a metal weak moments that the real one lacks, so this one's may not be real."]}, "run_times": {"this_property": ["r²SCAN single point with electric field gradients (6 atoms, 1,694 k-points, spin-polarised): 2.3 min on 4 vCPUs (Intel Xeon).", "r²SCAN single point with electric field gradients on a coarser k-mesh as a check (6 atoms, 768 k-points, spin-polarised): 86 s on 4 vCPUs (Intel Xeon).", "r²SCAN single point, 2 runs (6 atoms, 392 k-points, spin-polarised): 93 s to 1.9 min each on 4 vCPUs (Intel Xeon).", "Together these used 29 vCPU-minutes."]}}